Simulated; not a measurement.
{"formula": "Ca2HfTiN4", "space_group": "P2/m", "property": "spin–orbit splittings at the band edges", "method": {"name": "r²SCAN with spin–orbit coupling", "program": "dft", "known_error": "In our tests on 11 semiconductors with no atom heavier than tellurium, r²SCAN's split-off energies were typically 5% under the measured ones (in Carrier and Wei, arXiv:cond-mat/0403409), while its gaps are usually too narrow, and its spin splittings have had only one test against measurement (Sakano et al., arXiv:1205.3005)."}, "notes": ["The bands, and so the gap, were made self-consistent with spin–orbit coupling, with no atom moved.", "The crystal has an inversion, which with time reversal keeps every level twofold, so no band's spins are split."], "caution": "The crystal's structure or ground state is in some doubt; see the notes after the results.", "values": {"r²SCAN_gap_without_the_coupling_eV": 0.47, "r²SCAN_gap_with_the_coupling_eV": 0.45, "valence_top_at": "Γ", "conduction_bottom_at": "Γ", "valence_spin_splitting_meV": 0, "valence_spin_splitting_coefficient_α_eV_Å": 0, "conduction_spin_splitting_meV": 0, "conduction_spin_splitting_coefficient_α_eV_Å": 0}, "structure": {"cell": {"a": 5.544, "b": 3.209, "c": 5.821, "beta": 108.5}, "sites": [["Ca", "1a", 0, 0, 0], ["Ca", "1e", 0.5, 0.5, 0], ["Hf", "1f", 0, 0.5, 0.5], ["Ti", "1g", 0.5, 0, 0.5], ["N", "2m", 0.244, 0, 0.7109], ["N", "2n", 0.2705, 0.5, 0.2919]], "relaxed_in": "r²SCAN", "starting_structure": "a calculated one from the Alexandria database"}, "ground_state": {"method": "r²SCAN", "program": "dft", "energy_above_hull_meV_per_atom": 37, "magnetic_order": "none"}, "notes_on_the_results": {"notes": ["Without the coupling, the valence edge at Γ has three levels within 284 meV. With it, the second pair of levels there lies 66 meV lower than the first, and the third 309 meV lower. The closest fit to one threefold level has a split-off energy of 95 meV. That doesn't count as a value, since unrelated levels can fit an energy so far under their spread by chance.", "Without the coupling, the conduction edge isn't a threefold level that lies clear of the other bands, so it gets no split-off energy.", "The remaining notes are on the crystal's structure and ground state.", "In r²SCAN, a gap as narrow as this crystal's is often half the real one, or less."]}, "run_times": {"this_property": ["r²SCAN+SOC single point with band energies (8 atoms, 144 k-points, with a search for the band edges over many further k-points): 14 s on 16 vCPUs (AMD EPYC)."]}}